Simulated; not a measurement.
{"step": "MoO2Br2* + H* → MoO2Br* + HBr*", "covered_by": "H*, 6 in the cell, or 5.3 a nm²", "face": "Mo(110)", "about": "Part of a network of reactions for the thermal atomic layer deposition of Mo on itself. The slab was cut from the crystal at rev-vdW-DF2's lattice (a = 3.149 Å), and is 6.7 Å thick, with its lowest 50% of atoms held. In rev-vdW-DF2's tests of this slab with Cl, CO and an adatom, a finer k-mesh than the energies' moved an energy of adsorption by up to 0.03 eV (1.5%), a wider cell (where the site was the same) by 0.02 eV (0.8%), and more held layers by 0.02 eV (0.9%), where the percentages are of those energies' mean size. ", "method": "Plane-wave PAW DFT in our DFT code. rev-vdW-DF2 made the structures and vibrations, from starts that learned potentials proposed, and r²SCAN+rVV10, optB88-vdW and RPBE are single points on those structures. optB88-vdW is close kin to rev-vdW-DF2, so their agreement shows little. RPBE has no dispersion, so it binds large fragments too weakly, to the slab and to each other. A star marks what is adsorbed. Energies are electronic, with no zero-point energy unless they say so. PET-MAD ran with D3 dispersion. The slab is Mo64, with its lowest 32 atoms held, in a cell of 1.12 nm² by 22.5 Å, with a dipole correction. Its k-mesh is 2×2 shifted for structures and 3×3 for energies, which are extrapolated from a Gaussian smearing of 0.2 eV. Each energy had a search for lower electronic states. rev-vdW-DF2's also tested for a magnet, and the other methods have spin only where it found one. In a bond or a structure the slab's atoms are marked (s) and the layer's (l), and z is from the slab's highest atom under the layer alone. Atoms count as bonded within 1.22 times the sum of their covalent radii plus 0.1 Å, and hollows of different stacking aren't told apart. Wavenumbers are with the slab held still, so by the reduced mass the stretch of a bond to one of its atoms is too low, by up to about half where that atom is much the lighter. The layer is held still too, so the stretch of a heavy atom's bond to one of its light atoms can be several times too low. The layer's copies are spectators, and whatever the equation names is added to them. Every structure has that same count, which stay whole on the slab but are arranged anew, and its energy is taken against the layer alone, as its own search arranged it, which needn't be the lowest way. What is added can squeeze the spectators into the rest of a small cell, which can cost more than on a wide face at this coverage. Only a metal atom that is added, bare or in a complex, may bond to spectators, and not if one of its ligands is their like. Any other bond to one counts as another species, and so as another step. Whether such a layer would form, or last at a process's temperature, isn't tested here. Each reactant and product is at its lowest found, in a cell of its own with the whole layer. But MoO2Br2* was sought by landing the free molecule, so a lower form may lie behind a barrier. A path may pass through such a form, and the values still count from the given one.", "the_layer_alone_in_rev-vdW-DF2": {"copies_by_their_bonds": {"H to 3 Mo": 6}}, "search": "The learned potential PET-MAD began 36 scans and 80 guesses with the bonds half made, and refined the lowest. DFT tried 4 of its lowest paths, and a lower one may exist. Moves between sites, of the spectators too, are taken to be faster than the step.", "known_errors": ["Against 15 barriers of small molecules on Ru, Rh, Ir and NiAl, derived from measurements (three are those of functionals that match molecular beams, one of them RPBE), the mean absolute error was 0.41 eV (46% of the mean size) in rev-vdW-DF2, 0.50 (55%) in r²SCAN+rVV10, 0.35 (39%) in optB88-vdW and 0.16 (18%) in RPBE. On average rev-vdW-DF2 put the 7 from the gas 0.56 eV (77%) too low, the 5 splittings on the surface 0.29 eV (31%) too low and the 3 recombinations 0.28 eV (22%) too high. In rev-vdW-DF2, 29 differences between them of over 0.2 eV (0.87 on average) were 58% off, and 86% had the right sign. So rev-vdW-DF2 missed our pass mark (0.2 eV and 25%, with differences under 50% off and 85% right in sign). RPBE met it. Trends between faces are barely tested. No measured case had a halogen, a precursor or a large ligand, or was on Mo or a silicide.", "In all 26 whole reactions that were checked against tabulated enthalpies (of metal halides, carbonyls and RuO₄), all four methods put the way from the gaseous precursor to the film too far uphill, by a mean 1.6 to 1.9 eV a molecule (47% to 57% of the mean size). Their spread doesn't show this error, and how it's shared among the steps is unknown.", "That check is of clean faces. Among spectators only two values were checked, water's binding among O on Ru and CO's barrier to burning among O on Rh (with 0.44 of a layer, against the measured 0.5), and the mean absolute error was 0.18 eV (20% of the mean size) in rev-vdW-DF2, 0.33 (37%) in r²SCAN+rVV10, 0.18 (21%) in optB88-vdW and 0.27 (30%) in RPBE. These are too few for a pass.", "A lower arrangement may exist. A fragment that is no step's reactant has seldom had such a start.", "Of 161 random states and tops on covered faces, a search twice as long from another seed found one lower by over 0.1 eV for 29 (18%), by 1.12 eV at most, and only a higher one for 25. It found one for 1 of the 2 that had none.", "In 14 random cases with no spin in the narrower cells, VASP's r²SCAN+rVV10 gave the saddles' heights over their two ends within 0.008 eV of this program's on average (1.0% of their mean size), and 0.04 eV at worst."], "outcome": "On the lowest proposed path DFT found no saddle, and its products relaxed straight back to the reactants. The path may rise further, so the barrier is a lower bound for it. The top is no stationary point: DFT relaxed it with its reacting coordinates held where PET-MAD's path was highest, and with springs on any other bond within the adsorbate that was about to part.", "top_above_the_reactants_eV": {"covered": {"rev-vdW-DF2": 2.49, "r²SCAN+rVV10": 2.65, "optB88-vdW": 2.5, "RPBE": 2.4, "range": "0.25 eV, 10% of their mean size (0.16 eV without RPBE)"}}, "rates": {"about": "By transition-state theory, at kT/h over the highest in free energy of the top and the two sides, with no tunnelling, diffusion or count of equivalent paths. Where two fragments meet, a constant is per site, and is to be multiplied by both coverages. The adsorbate's atoms vibrate harmonically on a rigid slab, with imaginary modes and those under 50 cm⁻¹ raised to that, which understates the entropy of what is loosely bound. They leave out the layer's own vibrations and the entropy of its arrangements. The products apart have no energy here, so no rise to them is counted.", "forward": {"rev-vdW-DF2_zero_point_change_to_the_top_eV": -0.07, "rev-vdW-DF2_prefactor_over_the_top_at_300_°C_per_s": "3.7e+13", "log10_rate_constant_per_s": {"r²SCAN+rVV10": [-14.0, -9.1, -5.6], "optB88-vdW": [-12.4, -7.8], "RPBE": [-11.3, -6.9, -3.8], "range_without_RPBE": [1.7, 1.4, 1.1]}}}, "in_rev-vdW-DF2": {"apart": {"MoO2Br2*": "Mo to 4 Mo; Br to 2 Mo; Br to 3 Mo; O to 2 Mo; O to 3 Mo", "H*": "H to 3 Mo"}, "along_the_path": {"before": {"eV_against_the_top_on_the_structures_mesh": -2.3, "parting_Mo1–Br3_Å": 2.79, "forming_Br3–H6_Å": 3.21, "bonded": "Mo to 4 Mo; Br to 2 Mo; Br to 3 Mo; O to 2 Mo; O to 3 Mo; H to 3 Mo"}, "top": {"eV_against_the_top_on_the_structures_mesh": 0.0, "parting_Mo1–Br3_Å": 4.51, "forming_Br3–H6_Å": 1.59, "bonded": "Mo to 4 Mo; Br to 1 Mo; Br to 3 Mo; O to 3 Mo; O to 2 Mo; H to 3 Mo"}}, "at_the_top": {"bonds_to_the_slab_Å": {"Mo1–Mo(s)": [2.38, 2.62, 2.79, 3.21], "Br2–Mo(s)": [2.74], "Br3–Mo(s)": [2.77, 2.83, 2.92], "O4–Mo(s)": [2.09, 2.11, 2.22], "O5–Mo(s)": [2.07, 2.09], "H6–Mo(s)": [2.08, 2.08, 2.17]}, "own_bonds_Å": {"Mo1–Br2": 2.58, "Mo1–O4": 2.15, "Mo1–O5": 2.01, "Br3–H6": 1.59}, "bader_charge_e": -2.27, "bader_charges_e": {"Mo1": 0.88, "Br2": -0.52, "Br3": -0.32, "O4": -1.08, "O5": -1.05, "H6": -0.18}, "work_function_eV": {"the_layer_alone": 4.86, "with_it": 4.6}, "to_the_nearest_spectators_Å": ["H6–H(l) 2.75", "Br3–H(l) 3.52", "Br3–H(l) 3.52"], "structure_Å": "Mo1 0.00 0.00 1.87; Br2 0.26 2.41 2.75; Br3 3.47 -2.85 2.35; O4 -1.87 -0.93 1.38; O5 0.54 -1.92 1.72; H6 4.35 -3.60 1.26; Mo(s) -1.72 0.66 0.01; Mo(s) -0.68 -1.98 0.02; Mo(s) 1.13 0.65 -0.11; Mo(s) 1.97 -1.91 0.21; Mo(s) 0.21 3.17 0.11; Mo(s) 2.97 -4.51 0.01; Mo(s) 4.71 -1.88 -0.01; Mo(s) -3.39 -1.88 0.07; Mo(s) 5.69 -4.51 -0.05; H(l) 7.10 -3.57 1.10; H(l) 1.51 -5.45 1.03; H(l) 6.14 -0.96 1.07"}}, "notes": ["The clean face's top is no saddle.", "Where a top lies below the reactants or the products, the barrier is only the rise to the higher of those."], "doubts": ["Some of these results are doubtful; see the notes after them."], "notes_on_the_results": {"doubts": ["On PET-MAD 15 of 56 starts of MoO2Br2* broke up, so it may split where it reaches the slab, as most of those starts put it in a ready hole in the layer. Its state is only the lowest that stayed whole.", "On PET-MAD 97 of 112 starts of MoO2Br2* on the clean face broke up, so it may split as it lands. Its state is only the lowest that stayed whole."]}, "run_times": ["a search for a fragment's layers with the learned potential PET-MAD (90 atoms): 822 s on 16 vCPUs (AMD EPYC).", "anneals by molecular dynamics, and relaxations with a learned potential, and not DFT (70 atoms): 67 s on one shared H100.", "relaxations with a learned potential, and not DFT (70 atoms): 1 s on one shared H100.", "rev-vdW-DF2 relaxation of a slab in our DFT code, 5 runs (70 atoms): 33 to 42 s each on 16 vCPUs (AMD EPYC).", "rev-vdW-DF2 single point on a slab in our DFT code, with a search for lower electronic states, 3 runs (70 to 76 atoms): 25 to 637 s each on 16 vCPUs (AMD EPYC, Intel Xeon).", "a search for a fragment's poses with the learned potential PET-MAD (69 atoms): 492 s on 16 vCPUs (AMD EPYC).", "a search for a step's saddles with the learned potential PET-MAD, 2 runs (70 to 76 atoms): 1,801 to 1,899 s each on 16 vCPUs (AMD EPYC, Intel Xeon).", "a search for a fragment's poses among spectators with the learned potential PET-MAD (75 atoms): 650 s on 16 vCPUs (AMD EPYC).", "rev-vdW-DF2 search for a saddle and its ends in our DFT code, with the learned potential PET-MAD choosing the steps (76 atoms): 757 s on 16 vCPUs (Intel Xeon).", "r²SCAN+rVV10 single point on a slab in our DFT code, with a search for lower electronic states, 2 runs (70 to 76 atoms): 101 to 586 s each on 16 vCPUs (AMD EPYC, Intel Xeon).", "optB88-vdW single point on a slab in our DFT code, with a search for lower electronic states, 2 runs (70 to 76 atoms): 54 to 78 s each on 16 vCPUs (AMD EPYC).", "RPBE single point on a slab in our DFT code, with a search for lower electronic states, 2 runs (70 to 76 atoms): 43 to 44 s each on 16 vCPUs (AMD EPYC).", "rev-vdW-DF2 force constants of an adsorbate by finite differences in our DFT code (76 atoms): 445 s on 16 vCPUs (AMD EPYC)."]}